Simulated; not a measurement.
{"formula": "Pd2Au4Bi3", "space_group": "C2/m", "property": "Bader charges", "method": {"name": "r²SCAN, with Bader's analysis of the density", "program": "our DFT code", "known_error": "In our tests on over 100 crystals, our DFT code's and VASP's mean charges of an element differed by 0.01 e in the median, and by about 0.3 e at most, in perchlorates, where our DFT code's match a calculation with all the electrons."}, "notes": ["Sites are numbered by element in the order of the structure's list, and are given only where an element's atoms differ by 0.05 e or more.", "A Bader charge is not an oxidation state: in a salt it's usually smaller, and in an alloy it also counts how the atoms share the space.", "Our own script averages the atoms' charges, and gives any maximum of the density on a bond between two like atoms of a non-metal or metalloid to those atoms.", "Electrons between the atoms, as in an electride, count as an atom's unless the density has a maximum there.", "The values leave out spin–orbit coupling."], "values": {"mean_charges_e": {"Pd": -0.21, "Au": -0.39, "Bi": 0.66}, "charges_of_unlike_sites_e": {"Au1": -0.43, "Au2": -0.35}, "mean_basin_volumes_Å3": {"Pd": 18.5, "Au": 21.3, "Bi": 21.1}}, "structure": {"cell": {"a": 9.479, "b": 3.745, "c": 11.376, "beta": 113.11}, "sites": [["Pd", "4i", 0.3344, 0, 0.7773], ["Au", "4i", 0.3288, 0, 0.1107], ["Au", "4i", 0.3313, 0, 0.4436], ["Bi", "2a", 0, 0, 0], ["Bi", "4i", 0.0034, 0, 0.6768]], "relaxed_in": "r²SCAN", "starting_structure": "a calculated one from the Alexandria database"}, "ground_state": {"method": "r²SCAN", "program": "our DFT code", "energy_above_hull_meV_per_atom": 134, "magnetic_order": "none"}, "run_times": {"this_property": ["Our DFT code, r²SCAN single point with Bader charges (9 atoms, 540 k-points): 21 s on 16 vCPUs (Intel Xeon)."]}}